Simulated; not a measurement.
{"title": "Co-reactant's ligand exchange, on β-Si₃N₄(0001) with 6.0 NH₂ and 6.0 NH per nm²: first GaEt₃ binds at N–H and loses Et as C₂H₆; and in this step N₂H₄ replaces the grafted group's Et with NHNH₂, releasing C₂H₆", "sort": "co-reactant's ligand exchange", "process": "Steps of this sort occur in a co-reactant's half-cycle of atomic layer deposition. These molecules and this surface are one of many combinations that were calculated for comparison, and need not be a working process.", "equation": "N–GaEt₂* + N₂H₄ → N–GaEt(NHNH₂)* + C₂H₆", "notation": "A star marks what is bound to the surface. The atoms before a grafted atom count the surface's hydrogens that its ligands have taken, and it may be bonded to more. Et is ethyl.", "surface": "β-Si₃N₄(0001) with 6.0 NH₂ and 6.0 NH per nm², carrying the product of N–H* + GaEt₃ → N–GaEt₂* + C₂H₆. Its Ga atom is bonded to one N and one NH₂ of the face's own", "molecules": ["GaEt₃, triethylgallium (TEGa)", "N₂H₄, hydrazine", "C₂H₆, ethane"], "series": [{"series": "on several surfaces: first GaEt₃ binds at X–H and loses Et as C₂H₆; and in this step N₂H₄ replaces the grafted group's Et with NHNH₂, releasing C₂H₆", "what_changes": "the surface", "here": "β-Si₃N₄(0001) with 6.0 NH₂ and 6.0 NH per nm²"}, {"series": "on β-Si₃N₄(0001) with 6.0 NH₂ and 6.0 NH per nm²: first MEt₃ binds at N–H and loses Et as C₂H₆; and in this step N₂H₄ replaces the grafted group's Et with NHNH₂, releasing C₂H₆", "what_changes": "the central atom M", "here": "Ga"}, {"series": "on β-Si₃N₄(0001) with 6.0 NH₂ and 6.0 NH per nm²: first GaL₃ binds at N–H and loses L as HL; and in this step N₂H₄ replaces the grafted group's L with NHNH₂, releasing HL", "what_changes": "the ligand L", "here": "Et"}, {"series": "on β-Si₃N₄(0001) with 6.0 NH₂ and 6.0 NH per nm²: first GaEt₃ binds at N–H and loses Et as C₂H₆; and in this step HY replaces the grafted group's Et with Y, releasing C₂H₆", "what_changes": "the molecule HY", "here": "N₂H₄"}], "method": {"slab": "The slab was cut from the bulk crystal, with five atomic planes. Its lowest layers are held at the bulk's places, and their cut bonds are capped with H. Its top was annealed with the learned potential PET-MAD-S 1.6, and r²SCAN+rVV10 then chose among several forms. The cell has r²SCAN+rVV10's own lattice constants. The crystal's own narrow channels run straight through the slab, to its held back. For this record DFT relaxed all but the 60 held atoms of the slab's 173 (GaSi₄₅C₄H₅₄N₆₉), in a periodic cell of 13.16 by 13.16 Å at 120° (1.50 nm²) that is 25 Å high. Any DFT that went into making the slab beforehand, as for its lattice constants, was done in our DFT code, another plane-wave PAW code.", "dft": "Plane-wave PAW DFT in VASP 6.6.1, with a cutoff of 500 eV, the Γ point alone, Gaussian smearing of 0.01 eV and a dipole correction. Each gas is one molecule in a box, at the same cutoff. The PAW datasets are VASP's C_GW_new, Ga_d, H_GW, N_GW_new and Si, whose projectors are applied in real space on slabs. Structures were converged on r²SCAN+rVV10's own forces, to 0.03 eV/Å unless a doubt says otherwise, by our optimiser, in which a learned potential only chooses the next point. Each energy is then a single point from a fresh start, with its total moment held at a whole number. Where a closed shell on a slab had orbitals that polarise easily, or a narrow gap, a start with opposed moments was tried too, and a triplet if that won, if the gap was narrow or, in r²SCAN+rVV10, if one atom had filled and empty levels close together. A molecule with a small gap was tried at other total moments. Other methods began from r²SCAN+rVV10's moments, and on a slab kept an open shell's total. The lowest state is given, and that search can miss a lower one. The values in HSE06-D3(BJ), rev-vdW-DF2 and RPBE are such single points on r²SCAN+rVV10's structures, and not those methods' own minima or saddles. RPBE has no dispersion term, so can put a state that dispersion binds, as it does a large adsorbed molecule, far too high. Short launches in RPBE start each run, seed its spins, and print the charges of r²SCAN+rVV10's orbitals, which they then hold still. Their energies and forces, of which VASP can warn, aren't used.", "search": "Paths were searched with the potential PET-MAD (PET-MAD-S 1.6, learned from r²SCAN without spin), with D3(BJ) added. From 8 choices of reacting atoms it relaxed 223 poses with the bonds half made, tried to climb from 32 of them to saddles, and drove the bonds from 20 other starts, and found 28 paths, repeats included. The choices were of these sorts: at the grafted Ga, with the molecule's hydrogen going straight to the Et; at the grafted Ga, with the molecule's proton passed on by an NH₂ bonded to one Si; at the grafted Ga, with the molecule's proton passed on by an NH₂ bonded to one Ga and one Si. A second learned potential made 183 further searches for saddles and relaxed 200 poses of the adsorbed gas. 7 of the lowest paths were then tried in DFT. The record gives one that runs downhill from the gas if there is one, and otherwise the lowest, preferring those without side reactions. Each saddle has a negative curvature in DFT, and was followed down on both sides. A lower path, or another reaction altogether, may exist. Any barrier between the gas and the path's start wasn't searched for in DFT.", "clusters": "A value “on a cluster” is the slab's in HSE06-D3(BJ), plus the named method's less HSE06-D3(BJ)'s on C3H19GaN4Si, which is cut from each structure around the reacting atoms, with H on its 6 cut bonds. A gas is its own cluster. Those runs are PySCF's, all-electron and scalar-relativistic (X2C), with density fitting and no counterpoise correction. The functionals are in x2c-TZVPPall with added diffuse functions, and the VV10 and rVV10 terms are evaluated on densities that were converged without them. CCSD(T) is on restricted Hartree–Fock orbitals in x2c-TZVPPall, with a frozen core, and without the empty natural orbitals that MP2 and HSE06 hardly fill. MP2 adds those orbitals and the step to x2c-QZVPPall with diffuse functions, without extrapolating. Whatever the cluster leaves out, such as most of a molecule's binding by dispersion, stays the hybrid's. As a test of the cut, the change from r²SCAN+rVV10 to HSE06-D3(BJ) in the barrier differs by 0.02 eV between cluster and slab, or 1% of that value. In six other cases, ωB97M-V's values on a cluster lay a mean 0.07 eV (6%) from its values on the whole slab in our DFT code, mostly binding more, and 0.19 eV (25%) for one adsorption.", "zero_point_terms": "They are harmonic, from the vibrations of 15 atoms at and around the reacting bonds, with all the others held. Each is for r²SCAN+rVV10's own states, and needn't suit a method whose value is between others. None is given for a value whose free molecule isn't wholly among those atoms. DFT's are from central differences of 0.03 Å, which soften the turning of an X–H, so that a free H₂'s or HF's reads up to about 200i cm⁻¹. "}, "known_errors": ["This sort of step missed our check against measurements. Against 4 measured apparent activation energies, of silanes with silica's OH and of water with Al–CH₃, with zero-point terms added, r²SCAN+rVV10 was off by 0.27 eV on average (31% of their mean size), and too low in 2. On the same structures the error was 0.26 eV (30%) in HSE06-D3(BJ), 0.28 eV (33%) in rev-vdW-DF2, 0.48 eV (56%) in RPBE. Of 5 differences over 0.3 eV between those cases, r²SCAN+rVV10 had the right sign in 3, and was off by 0.45 eV (55%) on average. One reference was measured in supercritical CO₂, and one is our slope through two measured rates. No barrier of a metal precursor, or on a nitride, was checked. As a rough test of energies, one molecule's ligand exchanges in r²SCAN+rVV10 released this share of a whole cycle's measured heat, which includes the film's condensation: 72% for Al₂O₃. These checks, and any counts of repeated searches, are from calculations in our DFT code, another code. On our DFT code's structures for 81 cases, VASP's barriers and energies differed from that code's by a mean 0.016 eV in r²SCAN+rVV10 (1.4% of their mean size), by 0.009 eV or less in HSE06-D3(BJ) and RPBE (under 1%), and by 0.031 eV in rev-vdW-DF2 (3%). In the 38 quickest of 64 cases that were repeated whole, r²SCAN+rVV10's values differed by a median 0.013 eV (1%). But three of those searches ended with another path or site, and had values up to fourfold, or 1.5 eV, apart.", "In 97 random steps of this kind, searched with one potential, a second search with twice the tries found a path more than 0.1 eV lower, or one with no barrier, in 16, where barriers averaged 0.9 eV. Three slower ones hadn't ended, and neither search can find a mechanism that wasn't among its routes.", "In our DFT code, a finer k-mesh moved barriers and reaction energies by under 0.01 eV on average (under 1%), and by 0.17 eV at most.", "Energies are electronic ones, extrapolated to no smearing, with no zero-point, thermal or entropy terms and no spin–orbit coupling. They hold for this slab and coverage, and the slab's size wasn't varied for this case."], "reacting_bonds": {"site_and_mechanism": "at the grafted Ga, with the molecule's proton passed on by an NH₂ bonded to one Ga and one Si", "bonds_to_form": ["Ga159–N174", "H176–N152", "H130–C161"], "bonds_to_break": ["N174–H176", "N152–H130", "Ga159–C161"]}, "outcome": "Three saddles were found on the path.", "values": [{"quantity": "barrier", "definition": "The energy of saddle 1 less that of the adsorbed complex. It's the path's largest rise from a minimum to a later saddle. The path itself starts 0.34 eV above the latter, and no barrier between those two was calculated.", "eV": {"r²SCAN+rVV10": 1.71, "CCSD(T) on a cluster": 1.92, "HSE06-D3(BJ)": 1.77, "rev-vdW-DF2": 1.66, "RPBE": 1.62, "ωB97M-V on a cluster": 1.89}, "agreement": "The slab's 3 methods with dispersion span 0.11 eV, or 6% of r²SCAN+rVV10's value.", "zero_point_term_to_add_eV": {"r²SCAN+rVV10": -0.16}}, {"quantity": "saddle's energy from the gas", "definition": "The energy of saddle 1 less that of the reactants apart. It's negative where the saddle lies below the gas's level.", "eV": {"r²SCAN+rVV10": 1.12, "CCSD(T) on a cluster": 1.37, "HSE06-D3(BJ)": 1.2, "rev-vdW-DF2": 1.1, "RPBE": 1.54, "ωB97M-V on a cluster": 1.35}, "agreement": "The slab's 3 methods with dispersion agree on the sign, and span 0.10 eV, or 9% of r²SCAN+rVV10's value. RPBE, without dispersion, has the same sign as r²SCAN+rVV10."}, {"quantity": "reverse barrier", "definition": "The energy of saddle 1 less that of intermediate 3. It's the largest such rise on the way back from the path's end.", "eV": {"r²SCAN+rVV10": 2.07, "CCSD(T) on a cluster": 2.31, "HSE06-D3(BJ)": 2.08, "rev-vdW-DF2": 2.0, "RPBE": 2.21, "ωB97M-V on a cluster": 2.24}, "agreement": "The slab's 3 methods with dispersion span 0.08 eV, or 4% of r²SCAN+rVV10's value.", "zero_point_term_to_add_eV": {"r²SCAN+rVV10": -0.14}}, {"quantity": "adsorption energy", "definition": "The energy of the adsorbed complex less that of the reactants apart. It's negative where the gas binds, before it reacts. Only places near the reacting sites were searched.", "eV": {"r²SCAN+rVV10": -0.59, "CCSD(T) on a cluster": -0.55, "HSE06-D3(BJ)": -0.57, "rev-vdW-DF2": -0.55, "RPBE": -0.07, "ωB97M-V on a cluster": -0.54}, "agreement": "The slab's 3 methods with dispersion agree on the sign, and span 0.04 eV, or 7% of r²SCAN+rVV10's value. RPBE, without dispersion, has the same sign as r²SCAN+rVV10."}, {"quantity": "reaction energy", "definition": "The energy of the products apart less that of the reactants apart. It's negative where the step releases energy. The surface after was relaxed from this path's end, and may not be in its lowest form.", "eV": {"r²SCAN+rVV10": -0.61, "CCSD(T) on a cluster": -0.61, "HSE06-D3(BJ)": -0.53, "rev-vdW-DF2": -0.59, "RPBE": -0.61, "ωB97M-V on a cluster": -0.56}, "agreement": "The slab's 3 methods with dispersion agree on the sign, and span 0.08 eV, or 13% of r²SCAN+rVV10's value. RPBE, without dispersion, has the same sign as r²SCAN+rVV10."}, {"quantity": "reaction energy to the lowest product found", "definition": "The same equation's energy, to the lowest product of a separate search over sites and conformers, which a learned potential proposed and DFT relaxed. No path to that product was calculated. This case's series take this value. Its route or site, before it relaxed: at the grafted Ga, with the molecule's hydrogen going straight to the Et. In it Ga159 is bonded to N97, N174, C161 and N144; N174 is bonded to H177, N175 and Ga159.", "eV": {"r²SCAN+rVV10": -1.1, "HSE06-D3(BJ)": -0.98, "rev-vdW-DF2": -1.04, "RPBE": -1.06}, "agreement": "The slab's 3 methods with dispersion agree on the sign, and span 0.12 eV, or 11% of r²SCAN+rVV10's value. RPBE, without dispersion, has the same sign as r²SCAN+rVV10."}, {"quantity": "reaction energy before anything leaves", "definition": "The energy of the path's end less that of the reactants apart.", "eV": {"r²SCAN+rVV10": -0.9, "CCSD(T) on a cluster": -0.89, "HSE06-D3(BJ)": -0.82, "rev-vdW-DF2": -0.85, "RPBE": -0.42, "ωB97M-V on a cluster": -0.84}, "agreement": "The slab's 3 methods with dispersion agree on the sign, and span 0.08 eV, or 9% of r²SCAN+rVV10's value. RPBE, without dispersion, has the same sign as r²SCAN+rVV10."}, {"quantity": "desorption energy of what leaves", "definition": "The energy of the products apart less that of the path's end. It includes the surface's relaxation afterwards, and no barrier to it was searched for.", "eV": {"r²SCAN+rVV10": 0.29, "CCSD(T) on a cluster": 0.28, "HSE06-D3(BJ)": 0.29, "rev-vdW-DF2": 0.26, "RPBE": -0.19, "ωB97M-V on a cluster": 0.28}, "agreement": "The slab's 3 methods with dispersion agree on the sign, and span 0.03 eV, or 10% of r²SCAN+rVV10's value. RPBE, without dispersion, has the opposite sign to r²SCAN+rVV10."}], "rate_constants": {"about": "log₁₀ of rates in s⁻¹ over one saddle at one site, by harmonic transition-state theory. Each takes its method's energies, and r²SCAN+rVV10's quantum vibrations of the atoms that the zero-point terms cover, with those under 50 cm⁻¹ raised to that. The spread is that of the methods with dispersion. It isn't the whole error, since tunnelling, other paths, anharmonic motion and the other atoms' entropy are left out. None is given where a barrier is too low for the theory, or from a molecule that the method binds by under 3kT. They haven't been checked against measurements, and aren't rates of growth or etching.", "tables": [{"of": "From the adsorbed complex over saddle 1. The molecule can desorb instead, so this doesn't rank gases by how readily they react.", "rates": [{"celsius": 100, "log10_per_second": {"r²SCAN+rVV10": -8.1, "CCSD(T) on a cluster": -10.9, "HSE06-D3(BJ)": -8.9, "rev-vdW-DF2": -7.4, "RPBE": null, "ωB97M-V on a cluster": -10.5}, "spread_in_decades": 3.5}, {"celsius": 200, "log10_per_second": {"r²SCAN+rVV10": -3.6, "CCSD(T) on a cluster": -5.8, "HSE06-D3(BJ)": -4.2, "rev-vdW-DF2": -3.0, "RPBE": null, "ωB97M-V on a cluster": -5.5}, "spread_in_decades": 2.8}, {"celsius": 300, "log10_per_second": {"r²SCAN+rVV10": -0.6, "CCSD(T) on a cluster": -2.5, "HSE06-D3(BJ)": -1.1, "rev-vdW-DF2": -0.1, "RPBE": null, "ωB97M-V on a cluster": -2.2}, "spread_in_decades": 2.4}, {"celsius": 400, "log10_per_second": {"r²SCAN+rVV10": 1.5, "CCSD(T) on a cluster": -0.1, "HSE06-D3(BJ)": 1.0, "rev-vdW-DF2": 1.9, "RPBE": null, "ωB97M-V on a cluster": 0.1}, "spread_in_decades": 2.0}]}, {"of": "Backwards from intermediate 3 over saddle 1. The molecule can desorb instead, so this doesn't rank gases by how readily they react.", "rates": [{"celsius": 100, "log10_per_second": {"r²SCAN+rVV10": -13.4, "CCSD(T) on a cluster": -16.7, "HSE06-D3(BJ)": -13.4, "rev-vdW-DF2": -12.4, "RPBE": null, "ωB97M-V on a cluster": -15.6}, "spread_in_decades": 4.3}, {"celsius": 200, "log10_per_second": {"r²SCAN+rVV10": -7.8, "CCSD(T) on a cluster": -10.4, "HSE06-D3(BJ)": -7.8, "rev-vdW-DF2": -7.0, "RPBE": null, "ωB97M-V on a cluster": -9.5}, "spread_in_decades": 3.4}, {"celsius": 300, "log10_per_second": {"r²SCAN+rVV10": -4.2, "CCSD(T) on a cluster": -6.3, "HSE06-D3(BJ)": -4.2, "rev-vdW-DF2": -3.5, "RPBE": null, "ωB97M-V on a cluster": -5.6}, "spread_in_decades": 2.8}, {"celsius": 400, "log10_per_second": {"r²SCAN+rVV10": -1.6, "CCSD(T) on a cluster": -3.4, "HSE06-D3(BJ)": -1.6, "rev-vdW-DF2": -1.0, "RPBE": null, "ωB97M-V on a cluster": -2.8}, "spread_in_decades": 2.4}]}]}, "notes": ["Where two minima follow each other on the path, the saddle between them wasn't located. They can differ in conformation or in bonding.", "HSE06-D3(BJ)'s exact exchange is on VASP's coarser grid (PRECFOCK = Fast). "], "states": {"about": "All of these are r²SCAN+rVV10's, unless a key names another method. An atom's number is its place in the cell, and a bonded neighbour is any atom within about 1.3 times the sum of the covalent radii, which at a saddle can be a mere contact. Energies count from the surface before the step, with any arriving gas far away. An imaginary wavenumber is from DFT's curvature along a direction that the optimiser's model gave, so its size is roughly a lower limit. Stiff vibrations are the harmonic ones above 1300 cm⁻¹, of the atoms around the reacting bonds alone. A slab's gap and edges are those of the whole thin slab at its k-points, surface states and underside included, so they aren't the material's own. Where a molecule has no bound empty level, its LUMO is a state of its box. The dipole is the whole cell's, and is positive where its positive end is on top. Bader's charges are from VASP's smooth valence density, in basins that critic2 found, and in tests lay up to 0.23 e from those of our DFT code (about 6% of Si's, and 10% of H's). ", "in_order": [{"state": "the surface before the step", "is": "a minimum", "lengths_Å": {"H130–C161": 2.85, "N152–H130": 1.02, "Ga159–C161": 2.02}, "stiff_vibrations_per_cm": [1478, 1517, 2978, 3009, 3307, 3495], "bonded_neighbours_Å": {"H130": "N152 1.02", "N152": "H130 1.02, H157 1.03, Si92 1.77, Ga159 2.11", "Ga159": "N97 1.98, N152 2.11, C168 1.99, C161 2.02", "C161": "H166 1.10, H165 1.10, C160 1.53, Ga159 2.02"}, "bader_charges_e": {"H130": 0.43, "N152": -1.64, "Ga159": 1.42, "C161": -0.3}, "gap_eV": {"r²SCAN+rVV10": 3.84, "HSE06-D3(BJ)": 4.34}, "band_edges_from_the_vacuum_eV": {"r²SCAN+rVV10": {"highest_filled": -4.59, "lowest_empty": -0.75}, "HSE06-D3(BJ)": {"highest_filled": -5.21, "lowest_empty": -0.86}}, "dipole_e_Å": 0.46}, {"state": "the arriving gas", "is": "a molecule of N₂H₄", "lengths_Å": {"N174–H176": 1.02}, "stiff_vibrations_per_cm": [1319, 1669, 3424, 3526], "bonded_neighbours_Å": {"N174": "H177 1.01, H176 1.02, N175 1.43", "H176": "N174 1.02"}, "bader_charges_e": {"N174": -0.81, "H176": 0.4}, "homo_lumo_gap_eV": {"r²SCAN+rVV10": 5.76, "HSE06-D3(BJ)": 6.31}}, {"state": "the adsorbed complex", "is": "a minimum off the path, the lowest that was found with the gas whole, which may lie at another site", "energy_eV": -0.59, "lengths_Å": {"N174–H176": 1.02, "N174–H130": 2.13, "N175–H147": 2.26}, "bonded_neighbours_Å": {"H130": "N152 1.03", "H147": "N143 1.02", "N174": "H176 1.02, H177 1.02, N175 1.44", "N175": "H178 1.01, H179 1.02, N174 1.44", "H176": "N174 1.02"}, "bader_charges_e": {"H130": 0.49, "H147": 0.46, "N174": -0.84, "N175": -0.82, "H176": 0.4, "sum over the atoms from the gas": 0.02}, "gap_eV": {"r²SCAN+rVV10": 3.61, "HSE06-D3(BJ)": 4.05}, "dipole_e_Å": 0.76}, {"state": "the path's start", "is": "a minimum", "energy_eV": -0.25, "lengths_Å": {"Ga159–N174": 4.23, "H176–N152": 6.2, "H130–C161": 3.01, "N174–H176": 1.02, "N152–H130": 1.02, "Ga159–C161": 2.03}}, {"state": "saddle 1", "is": "a saddle", "energy_eV": 1.12, "lengths_Å": {"Ga159–N174": 4.14, "H176–N152": 5.81, "H130–C161": 1.47, "N174–H176": 1.02, "N152–H130": 1.29, "Ga159–C161": 2.41}, "angles_deg": {"H176–N174–Ga159": 102, "C161–Ga159–N174": 61, "N174–H176–N152": 81, "H130–N152–H176": 26, "N152–H130–C161": 166, "Ga159–C161–H130": 52}, "imaginary_wavenumber_per_cm": 1428, "bonded_neighbours_Å": {"H130": "N152 1.29, Ga159 1.91", "N152": "H157 1.01, H130 1.29, Si92 1.72, Ga159 2.04", "Ga159": "H130 1.91, N97 1.91, N152 2.04, C168 1.97, C161 2.41", "C161": "H166 1.10, H165 1.10, C160 1.53, Ga159 2.41", "N174": "H176 1.02, H177 1.02, N175 1.44", "H176": "N174 1.02"}, "bader_charges_e": {"H130": 0.38, "N152": -1.73, "Ga159": 1.48, "C161": -0.36, "N174": -0.83, "H176": 0.38}, "gap_eV": {"r²SCAN+rVV10": 3.59, "HSE06-D3(BJ)": 4.04}, "dipole_e_Å": 0.78}, {"state": "intermediate 1", "is": "a minimum", "energy_eV": -0.53, "lengths_Å": {"Ga159–N174": 4.06, "H176–N152": 5.53, "H130–C161": 1.1, "N174–H176": 1.02, "N152–H130": 2.7, "Ga159–C161": 4.0}}, {"state": "intermediate 2", "is": "a minimum", "energy_eV": -0.52, "lengths_Å": {"Ga159–N174": 3.74, "H176–N152": 5.3, "H130–C161": 1.09, "N174–H176": 1.02, "N152–H130": 2.86, "Ga159–C161": 4.33}}, {"state": "saddle 2", "is": "a saddle", "energy_eV": -0.48, "lengths_Å": {"Ga159–N174": 3.3, "H176–N152": 4.68, "H130–C161": 1.1, "N174–H176": 1.02, "N152–H130": 3.28, "Ga159–C161": 4.92}, "angles_deg": {"H176–N174–Ga159": 140, "C161–Ga159–N174": 43, "N174–H176–N152": 53, "H130–N152–H176": 33, "N152–H130–C161": 163, "Ga159–C161–H130": 11}, "bonded_neighbours_Å": {"H130": "C161 1.10", "N152": "H157 1.01, Si92 1.70, Ga159 1.88", "Ga159": "N152 1.88, N97 1.91, C168 1.97", "C161": "H165 1.09, H166 1.09, H130 1.10, C160 1.52", "N174": "H176 1.02, H177 1.03, N175 1.44", "H176": "N174 1.02"}, "bader_charges_e": {"H130": -0.01, "N152": -1.76, "Ga159": 1.47, "C161": 0.1, "N174": -0.84, "H176": 0.38}, "gap_eV": {"r²SCAN+rVV10": 3.52, "HSE06-D3(BJ)": 3.96}, "dipole_e_Å": 0.83}, {"state": "intermediate 3", "is": "a minimum", "energy_eV": -0.95, "lengths_Å": {"Ga159–N174": 2.1, "H176–N152": 2.73, "H130–C161": 1.09, "N174–H176": 1.02, "N152–H130": 3.97, "Ga159–C161": 5.33}, "bonded_neighbours_Å": {"H130": "C161 1.09", "N152": "H157 1.01, Si92 1.70, Ga159 1.91", "Ga159": "N152 1.91, N97 1.97, N174 2.10, C168 1.98", "C161": "H166 1.09, H130 1.09, H165 1.09, C160 1.52", "N174": "H176 1.02, H177 1.06, N175 1.44, Ga159 2.10", "H176": "N174 1.02"}, "bader_charges_e": {"H130": -0.06, "N152": -1.79, "Ga159": 1.52, "C161": 0.14, "N174": -0.92, "H176": 0.43}, "gap_eV": {"r²SCAN+rVV10": 3.44, "HSE06-D3(BJ)": 3.88}, "dipole_e_Å": 0.94}, {"state": "intermediate 4", "is": "a minimum", "energy_eV": -0.88, "lengths_Å": {"Ga159–N174": 2.21, "H176–N152": 2.39, "H130–C161": 1.09, "N174–H176": 1.02, "N152–H130": 5.09, "Ga159–C161": 5.96}}, {"state": "saddle 3", "is": "a saddle", "energy_eV": -0.28, "lengths_Å": {"Ga159–N174": 2.08, "H176–N152": 1.31, "H130–C161": 1.09, "N174–H176": 1.31, "N152–H130": 5.22, "Ga159–C161": 5.9}, "angles_deg": {"H176–N174–Ga159": 72, "C161–Ga159–N174": 25, "N174–H176–N152": 136, "H130–N152–H176": 39, "N152–H130–C161": 139, "Ga159–C161–H130": 44}, "imaginary_wavenumber_per_cm": 1233, "bonded_neighbours_Å": {"H130": "C161 1.09", "N152": "H157 1.02, H176 1.31, Si92 1.72, Ga159 2.01", "Ga159": "N97 1.92, N152 2.01, N174 2.08, C168 1.97", "C161": "H165 1.09, H130 1.09, H166 1.09, C160 1.52", "N174": "H177 1.02, H176 1.31, N175 1.45, Ga159 2.08", "H176": "N152 1.31, N174 1.31"}, "bader_charges_e": {"H130": 0.0, "N152": -1.75, "Ga159": 1.5, "C161": 0.04, "N174": -0.94, "H176": 0.49}, "gap_eV": {"r²SCAN+rVV10": 3.76, "HSE06-D3(BJ)": 4.23}, "dipole_e_Å": 0.59}, {"state": "the path's end", "is": "a minimum", "energy_eV": -0.9, "lengths_Å": {"Ga159–N174": 1.94, "H176–N152": 1.02, "H130–C161": 1.09, "N174–H176": 2.33, "N152–H130": 5.18, "Ga159–C161": 5.75}, "bonded_neighbours_Å": {"H130": "C161 1.09", "N152": "H176 1.02, H157 1.03, Si92 1.77, Ga159 2.05", "Ga159": "N174 1.94, N97 1.97, N152 2.05, C168 1.97", "C161": "H165 1.09, H130 1.09, H166 1.09, C160 1.52", "N174": "H177 1.02, N175 1.47, Ga159 1.94", "H176": "N152 1.02"}, "bader_charges_e": {"H130": 0.01, "N152": -1.67, "Ga159": 1.51, "C161": 0.08, "N174": -0.95, "H176": 0.46}, "gap_eV": {"r²SCAN+rVV10": 3.55, "HSE06-D3(BJ)": 4.14}, "dipole_e_Å": 0.4}, {"state": "the surface after the step", "is": "a minimum", "lengths_Å": {"Ga159–N174": 1.94, "H176–N152": 1.02, "N174–H176": 2.33}, "stiff_vibrations_per_cm": [1439, 1512, 3289, 3408, 3456], "bonded_neighbours_Å": {"N152": "H176 1.02, H157 1.03, Si92 1.77, Ga159 2.05", "Ga159": "N174 1.94, N97 1.97, N152 2.05, C168 1.97", "N174": "H177 1.02, N175 1.46, Ga159 1.94", "H176": "N152 1.02"}, "bader_charges_e": {"N152": -1.67, "Ga159": 1.51, "N174": -0.94, "H176": 0.47}, "gap_eV": {"r²SCAN+rVV10": 3.52, "HSE06-D3(BJ)": 4.12}, "band_edges_from_the_vacuum_eV": {"r²SCAN+rVV10": {"highest_filled": -4.24, "lowest_empty": -0.72}, "HSE06-D3(BJ)": {"highest_filled": -4.96, "lowest_empty": -0.84}}, "dipole_e_Å": 0.44}, {"state": "the leaving gas", "is": "a molecule of C₂H₆", "lengths_Å": {"H130–C161": 1.09}, "stiff_vibrations_per_cm": [1402, 1495, 1497, 3025, 3092, 3095], "bonded_neighbours_Å": {"H130": "C161 1.09", "C161": "H130 1.09, H165 1.09, H166 1.09, C160 1.52"}, "bader_charges_e": {"H130": -0.06, "C161": 0.1}, "homo_lumo_gap_eV": {"r²SCAN+rVV10": 8.33, "HSE06-D3(BJ)": 8.75}}]}, "structures": {"about": "Positions in Å of the reacting groups and the atoms that hold them, with the vacuum along +z. The slab is periodic in its plane, so two bonded atoms may be printed a cell apart. The minima and saddles are r²SCAN+rVV10's.", "the path's start": "Si92 1.18 12.71 12.97; N97 -0.14 10.04 13.03; H130 0.77 12.85 15.24; N152 0.19 12.69 14.43; H157 -0.53 13.41 14.38; Ga159 -0.73 10.69 14.78; C160 1.45 11.03 16.90; C161 0.32 10.12 16.42; H162 1.08 12.02 17.19; H163 1.99 10.63 17.77; H164 2.20 11.21 16.11; H165 0.67 9.09 16.32; H166 -0.45 10.09 17.21; C168 -2.39 11.38 15.63; N174 -0.65 6.93 16.73; N175 -1.55 5.85 17.01; H176 -0.28 7.36 17.57; H177 0.12 6.53 16.19; H178 -2.46 6.25 17.20; H179 -1.28 5.33 17.84", "saddle 1": "Si92 1.16 12.76 13.01; N97 -0.17 10.03 13.04; H130 0.57 11.95 15.42; N152 0.20 12.71 14.44; H157 -0.38 13.52 14.62; Ga159 -0.82 10.95 14.59; C160 2.15 11.25 16.86; C161 0.71 10.91 16.45; H162 2.30 12.34 16.84; H163 2.39 10.91 17.87; H164 2.89 10.81 16.19; H165 0.57 9.82 16.43; H166 0.03 11.26 17.24; C168 -2.27 11.24 15.90; N174 -0.12 7.37 16.54; N175 -1.24 6.63 17.06; H176 0.52 7.64 17.27; H177 0.36 6.73 15.90; H178 -1.91 7.31 17.41; H179 -0.97 6.04 17.84", "saddle 2": "Si92 1.14 12.75 13.03; N97 -0.19 10.01 13.03; H130 2.28 11.41 16.69; N152 0.22 12.61 14.45; H157 -0.28 13.44 14.76; Ga159 -0.85 11.07 14.48; C160 4.00 10.16 17.19; C161 3.06 11.32 17.46; H162 4.50 10.27 16.22; H163 4.78 10.08 17.95; H164 3.46 9.20 17.17; H165 2.55 11.21 18.42; H166 3.60 12.27 17.49; C168 -2.15 11.16 15.95; N174 0.40 9.33 16.98; N175 -0.29 8.07 16.97; H176 0.94 9.46 17.83; H177 1.04 9.31 16.18; H178 -1.13 8.18 17.53; H179 0.26 7.33 17.40", "saddle 3": "Si92 1.15 12.78 13.00; N97 -0.19 10.06 13.05; H130 4.13 9.85 16.07; N152 0.17 12.83 14.41; H157 -0.46 13.63 14.44; Ga159 -0.69 11.03 14.63; C160 4.29 7.84 16.86; C161 4.45 9.35 16.98; H162 4.83 7.46 15.99; H163 4.65 7.32 17.75; H164 3.24 7.57 16.72; H165 3.85 9.75 17.81; H166 5.50 9.63 17.16; C168 -2.15 11.18 15.95; N174 0.90 11.13 15.98; N175 0.88 10.51 17.28; H176 0.68 12.33 15.50; H177 1.80 10.91 15.56; H178 -0.10 10.33 17.50; H179 1.19 11.20 17.97", "the path's end": "Si92 1.19 12.75 12.95; N97 -0.18 10.10 13.06; H130 4.01 9.88 16.09; N152 0.13 12.85 14.36; H157 -0.59 13.57 14.21; Ga159 -0.64 10.99 14.76; C160 4.23 7.88 16.87; C161 4.41 9.39 16.98; H162 4.72 7.49 15.97; H163 4.66 7.36 17.73; H164 3.17 7.62 16.81; H165 3.89 9.80 17.84; H166 5.47 9.67 17.07; C168 -2.23 11.22 15.91; N174 0.75 10.86 16.10; N175 0.83 9.63 16.90; H176 0.64 13.02 15.23; H177 1.66 10.92 15.65; H178 -0.11 9.25 16.94; H179 1.03 9.92 17.86"}, "run_times": ["search for the lowest product with the learned potential PET-MAD and D3(BJ), 2 runs (179 to 181 atoms): 769 to 1,039 s each on 16 vCPUs (AMD EPYC).", "first guesses at the step's saddles with the learned potential PET-MAD and D3(BJ), 2 runs (179 to 181 atoms): 721 to 782 s each on 16 vCPUs (AMD EPYC).", "relaxations with a learned potential, and not DFT, 3 runs (171 to 179 atoms): 33 to 71 s each on one shared H100.", "checks of the proposed structures with the learned potential PET-MAD and D3(BJ), 3 runs (179 to 181 atoms): 62 to 329 s each on 8 vCPUs (AMD EPYC, Intel Xeon).", "search for the step's paths with the learned potential PET-MAD and D3(BJ) (179 atoms): 8,605 s on 16 vCPUs (Intel Xeon).", "searches for saddles and their ends with a learned potential, and not DFT, 3 runs (179 atoms): 29 to 720 s each on one shared H100.", "single points of a molecule or a capped cluster in HSE06-D3(BJ), ωB97M-V, r²SCAN+rVV10, in a triple-zeta basis, in PySCF, 10 runs (6 to 28 atoms): 18 to 236 s each on 8 vCPUs (AMD EPYC).", "CCSD(T) of a molecule or a capped cluster in a triple-zeta basis, with MP2 in a quadruple-zeta one, in PySCF, 8 runs (20 to 28 atoms): 424 to 2,084 s each on 16 vCPUs (AMD EPYC, Intel Xeon).", "CCSD(T) of a molecule or a capped cluster in a triple-zeta basis, with MP2 in a quadruple-zeta one, in PySCF, 2 runs (6 to 8 atoms): 12 to 13 s each on 8 vCPUs (AMD EPYC, Intel Xeon)."]}